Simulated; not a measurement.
{"formula": "Bi2S3", "space_group": "Pnma", "property": "an insulator's quasiparticle gap, as photoemission measures it", "method": {"name": "G₀W₀, starting from the crystal as relaxed in r²SCAN+rVV10", "program": "dft", "settings": {"start": "PBE"}, "as_run": ["G₀W₀ from PBE, by the DFT code, on the structure that r²SCAN+rVV10 relaxed in the DFT code, with the screening's full dependence on frequency and without spin–orbit coupling or phonons."], "by_quantity": ["band gap, least direct gap: G₀W₀ from PBE"], "in_general": "One step of many-body perturbation theory corrects a starting functional's band edges for screened exchange and correlation. Excitons, phonons and spin–orbit coupling, which usually lower absorption edges, are left out. Started from r²SCAN it averaged 0.1 eV above 24 simple solids' measured gaps, and started from HSE06 0.3, scattering by 0.2. From r²SCAN, shallow filled d levels left gaps too narrow, by 1.4 eV in CuCl and 0.5 in ZnO, probably partly because our basis is incomplete. The DFT code calculates the quasiparticle levels. Our own scripts extrapolate them in plane waves and k-points, interpolate the corrections onto the crystal's denser bands, and for heavy atoms may estimate spin–orbit coupling from its effect in r²SCAN.", "caveats": ["One step of GW depends on its start. From PBE it usually leaves gaps too narrow, most with shallow filled d levels, or where it more than doubles PBE's gap."]}, "notes": ["G₀W₀ from PBE, by the DFT code, on the structure that r²SCAN+rVV10 relaxed in the DFT code, with the screening's full dependence on frequency and without spin–orbit coupling or phonons."], "caution": "Some of these results are doubtful; see the notes after them.", "structure": {"cell": {"a": 11.361, "b": 3.987, "c": 11.076}, "sites": [["Bi", "4c", 0.0132, 0.25, 0.1742], ["Bi", "4c", 0.3393, 0.25, 0.9672], ["S", "4c", 0.0491, 0.25, 0.6286], ["S", "4c", 0.2141, 0.25, 0.3067], ["S", "4c", 0.3784, 0.25, 0.5573]], "relaxed_in": "r²SCAN+rVV10", "starting_structure": "a measured one from the Crystallography Open Database"}, "values": {"band_gap_by_G₀W₀_from_PBE_in_eV": 1.84, "least_direct_gap_by_G₀W₀_from_PBE_in_eV": 1.88, "excess_of_the_least_direct_gap_over_the_band_gap_by_G₀W₀_from_PBE_in_eV": 0.04}, "notes_on_the_results": {"notes": ["Band gap by G₀W₀: 1.84 eV, indirect, from a point near k = (0.33, 0, 0) to Γ. At their nearest, the two edges' k-points lie 0.18 Å⁻¹ apart. The least direct gap is 1.88 eV, at a point near k = (0, 0, 0.18). Here k is in the reciprocal axes of the conventional cell.", "In PBE, G₀W₀'s two edge states lie 1.39 eV apart. With bare exact exchange in place of PBE's exchange and correlation they would lie 6.5 eV apart, so screening takes back 4.7 eV. The quasiparticles' weights Z are 0.74 at the top and 0.78 at the bottom.", "Convergence: 12 k-points, with the screening and the empty bands cut off at 100 eV, give an unconverged 1.71 eV. Extrapolating the mesh, from 4 and 12 points, changes that by +0.01 eV. Extrapolating the basis, by runs with harder PAW files and cutoffs of up to 260 eV on a coarser mesh, and by a remainder that is fitted to higher cutoffs in small cells, changes it by +0.12 eV. An edge lies between the mesh's points, where the correction is interpolated. The numerical error is about ±0.06 eV, mostly from the basis.", "Spin–orbit coupling narrows r²SCAN's gap by 0.49 eV."], "on_the_method": {"caveats": ["An edge lies between the mesh's points, where the correction is interpolated. The numerical error is about ±0.06 eV, mostly from the basis."], "uncertainty_of_the_calculation": {"band gap": "0.06 eV"}}}, "run_times": {"this_calculation": ["G₀W₀@PBE quasiparticle energies with their ground state, 3 runs (20 atoms): from 2.5 min (2 k-points, 1,235 bands, 100 eV screening cutoff) to 5.1 min (4 k-points, 1,235 bands, 100 eV screening cutoff) on 4 vCPUs (AMD EPYC), summing to 13 min.", "G₀W₀@PBE quasiparticle energies with their ground state, 2 runs (20 atoms): 4.7 min (2 k-points, 2,543 bands, 165 eV screening cutoff) and 16 min (12 k-points, 1,235 bands, 100 eV screening cutoff) on 16 vCPUs.", "G₀W₀@PBE quasiparticle energies with their ground state (20 atoms, 2 k-points, 4,904 bands, 260 eV screening cutoff): 14 min on 60 vCPUs (AMD EPYC).", "r²SCAN+rVV10 single point with band energies (20 atoms, 20 k-points, bands at 4 k-points): 15 s on 4 vCPUs (AMD EPYC).", "r²SCAN single point, 2 runs (20 atoms): 10 s (20 k-points) and 29 s (90 k-points) on 4 vCPUs (Intel Xeon).", "r²SCAN single point with band energies, 3 runs (20 atoms, 20 k-points): from 11 s (bands at 22 k-points) to 16 s (bands at 44 k-points) on 16 vCPUs (Intel Xeon), summing to 42 s.", "r²SCAN single point with band energies, 3 runs (20 atoms, 20 k-points): from 9 s (bands at 2 k-points) to 31 s (bands at 10 k-points) on 4 vCPUs, summing to 68 s.", "r²SCAN+SOC single point with band energies (20 atoms, 20 k-points, with a search for the band edges over many further k-points): 25 min on 16 vCPUs (AMD EPYC).", "Together these used 28 vCPU-hours."]}}